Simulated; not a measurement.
{"formula": "ZnAl2Se4", "space_group": "Fd-3m", "property": "electronic permittivity and Born charges", "method": {"name": "HSE06 perturbation theory, with the ions held, on the structure from r²SCAN", "program": "dft", "known_error": "In our tests of HSE06 on 19 crystals without moments, the electronic permittivity was typically 2% from the measured one, and at worst 35% too low."}, "notes": ["The indices and the reflectance, at normal incidence, hold well below the gap and above the vibrations, and the polarisability is by Clausius and Mossotti's relation.", "Tensors have x along a and y in the plane of a and b, and a Born tensor is that of the atom at its site's listed position, with a row for each direction of the field.", "The structure's stability wasn't tested in HSE06.", "The remaining notes are on the crystal's structure and ground state.", "A real form can lie above another if it is made at high pressure or temperature. DFT can also misrank two forms, as r²SCAN puts rutile above anatase, and hcp Co above bcc.", "The gap in r²SCAN is typically 20 to 30% too narrow, by our tests."], "caution": "The crystal's structure or ground state is in some doubt; see the notes after the results.", "values": {"electronic_permittivity": 6.91, "refractive_index": 2.63, "principal_refractive_indices": [2.628, 2.628, 2.628], "birefringence": 0.0, "reflectance_below_the_gap": 0.201, "electronic_polarisability_Å3_per_formula_unit": 23.5, "electronic_permittivity_tensor": [[6.91, 0, 0], [0, 6.91, 0], [0, 0, 6.91]], "born_charges_e": [{"site": "Zn", "mean": 2.39}, {"site": "Al", "mean": 3.11, "tensor": [[3.11, 0.37, 0.37], [0.37, 3.11, 0.37], [0.37, 0.37, 3.11]]}, {"site": "Se", "mean": -2.15, "tensor": [[-2.15, -0.26, -0.26], [-0.26, -2.15, -0.26], [-0.26, -0.26, -2.15]]}]}, "structure": {"origin_choice": 2, "cell": {"a": 10.592}, "sites": [["Zn", "8a", 0.125, 0.125, 0.125], ["Al", "16d", 0.5, 0.5, 0.5], ["Se", "32e", 0.259, 0.259, 0.259]], "relaxed_in": "r²SCAN", "starting_structure": "a calculated one from the Materials Project"}, "ground_state": {"method": "r²SCAN", "program": "dft", "energy_above_hull_meV_per_atom": 42, "magnetic_order": "none"}, "notes_on_the_results": {"notes": ["The remaining notes are on the crystal's structure and ground state.", "The crystal lies 42 meV per atom above another structure of this formula, a measured one (COD 1537366) in space group I-4."]}, "run_times": {"this_property": ["HSE06 single point (14 atoms, 16 k-points): 12 s on 16 vCPUs (AMD EPYC).", "HSE06 DFPT permittivity and Born charges with their ground state (14 atoms, 16 k-points, 32-point k-mesh for the field's response in a reduced basis, 2×2×2 k-mesh for the exact exchange in that response): 20 min on 16 vCPUs (AMD EPYC).", "HSE06 DFPT permittivity and Born charges with their ground state (14 atoms, 4×4×4 k-mesh, 8×8×8 k-mesh for the field's response in a reduced basis, 2×2×2 k-mesh for the exact exchange in that response): 6.8 min on 32 vCPUs (AMD EPYC).", "Together these used 9.0 vCPU-hours."]}}